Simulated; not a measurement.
{"formula": "MnFe2Ni", "space_group": "I4/mmm", "property": "Bader charges", "method": {"name": "r²SCAN, with Bader's analysis of the density", "program": "our DFT code", "known_error": "In our tests on over 100 crystals, our DFT code's and VASP's mean charges of an element differed by 0.01 e in the median, and by about 0.3 e at most, in perchlorates, where our DFT code's match a calculation with all the electrons."}, "notes": ["A Bader charge is not an oxidation state: in a salt it's usually smaller, and in an alloy it also counts how the atoms share the space.", "Our own script averages the atoms' charges, and gives any maximum of the density on a bond between two like atoms of a non-metal or metalloid to those atoms.", "Electrons between the atoms, as in an electride, count as an atom's unless the density has a maximum there.", "The remaining notes are on the crystal's structure and ground state.", "r²SCAN puts the magnetic metals Cr, Fe and Co too low in energy beside many of their compounds, so one that has been made can seem unstable, most of all where that element is among its competing phases.", "r²SCAN can give a metal moments that are too large, or that the real one lacks, and can choose the wrong order."], "values": {"mean_charges_e": {"Mn": 0.45, "Fe": 0.06, "Ni": -0.56}, "mean_basin_volumes_Å3": {"Mn": 11.0, "Fe": 11.7, "Ni": 12.6}}, "structure": {"cell": {"a": 3.52, "c": 7.584}, "sites": [["Mn", "2a", 0, 0, 0], ["Fe", "4d", 0, 0.5, 0.25], ["Ni", "2b", 0, 0, 0.5]], "relaxed_in": "r²SCAN", "starting_structure": "a calculated one from the Alexandria database"}, "ground_state": {"method": "r²SCAN", "program": "our DFT code", "energy_above_hull_meV_per_atom": 146, "magnetic_order": "ferrimagnetic"}, "run_times": {"this_property": ["Our DFT code, r²SCAN single point with Bader charges (4 atoms, 4,500 k-points, spin-polarised): 79 s on 4 vCPUs (AMD EPYC)."]}}